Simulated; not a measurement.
{"formula": "MoSiP3O11", "space_group": "R-3c", "property": "refractive index and optical absorption", "method": {"name": "r²SCAN+U by independent particles, moved to HSE06's gap, without excitons, local fields, phonons or spin–orbit coupling", "program": "dft", "known_error": "We have no test on magnets, and in our tests on 54 other crystals with direct gaps over 1.2 eV, it missed the refractive index measured below the gap by 3% on average."}, "notes": ["In a magnet one shift for all transitions is crude, and those within an ion's own shell, which colour many such crystals, are missing.", "The onsets share the error of HSE06's gap. In our one test on a magnet of a 4d or 5d metal HSE06's gap was about 2 eV wider than the measured one, and in 44 magnetic insulators of 3d metals it missed by 0.7 eV on average.", "Coordinates of k are in the reciprocal axes of the conventional cell.", "The remaining notes are on the crystal's structure and ground state.", "The gap in r²SCAN+U may be too narrow, but a U on Mo or W can also open a gap in a crystal that is really a metal.", "r²SCAN+U can choose the wrong magnetic order, or give one to a crystal that really has none."], "caution": "Some of these results are doubtful; see the notes after them.", "structure": {"cell": {"a": 8.463, "c": 40.173}, "sites": [["Mo", "12c", 0, 0, 0.1593], ["Si", "12c", 0, 0, 0.0395], ["P", "36f", 0.0044, 0.3007, 0.214], ["O", "6b", 0, 0, 0], ["O", "18e", 0.218, 0, 0.25], ["O", "36f", 0.0438, 0.1983, 0.553], ["O", "36f", 0.0736, 0.2228, 0.8728], ["O", "36f", 0.0945, 0.2329, 0.1905]], "relaxed_in": "r²SCAN+U (U = 2.7 eV on Mo)", "starting_structure": "a measured one from the Crystallography Open Database"}, "values": {"refractive_index_at_long_wavelengths": 1.68, "electronic_permittivity": 2.81, "refractive_index_at_589_nm": 1.69, "refractive_index_at_589_nm_by_polarisation": {"across c": 1.7, "along c": 1.69}, "birefringence_at_long_wavelengths": 0.003, "birefringence_at_589_nm": 0.003, "abbe_number": 50, "onset_of_direct_absorption_at_1_per_μm_eV": 4.5, "onset_above_band_gap_eV": 0.13, "onset_of_direct_absorption_at_10_per_μm_eV": 6.36, "direct_absorption_at_589_nm_per_μm": 0, "efficiency_of_an_ideal_solar_cell_0.5_μm_thick_by_direct_absorption_percent": 0.0}, "ground_state": {"method": "r²SCAN+U", "program": "dft", "energy_above_hull_meV_per_atom": 0, "magnetic_order": "antiferromagnetic", "kind_of_order_is_decided_in_this_method": false}, "notes_on_the_results": {"notes": ["Every transition is moved down by 0.46 eV, which makes the least direct gap 4.38 eV, as in HSE06. That is also its band gap.", "The transition across r²SCAN+U's least direct gap, at the zone-boundary point k = (0, 0.5, 1), is forbidden or nearly so: its Kane energy 2|p|²/m is under 0.01 eV. The first transition at that point whose mean Kane energy is 1 eV or more lies 2.22 eV higher.", "Some polarisation reaches 1 per μm at 4.45 eV, and at 4.60 eV all of them do, a spread of 0.15 eV. By axis, it is first reached at 4.56 eV across c and 4.45 eV along c. In between, the strongest absorption falls back to 0.95 per μm, at 4.56 eV.", "Up to 11 eV, the mean ε₂, smoothed, has peaks of 0.13 at 4.6 eV, 1.5 at 6.7 eV, 2.0 at 8.1 eV and 2.7 at 9.5 eV.", "HSE06 can hold up moments and open a false gap in a compound of a 4d or 5d metal that is really a metal, as many ruthenates and molybdates are.", "The remaining notes are on the crystal's structure and ground state.", "The magnetic order is undecided, since the lowest states are too close to rank with confidence.", "The gap depends on the order: in r²SCAN+U and on the same k-points, another state, with a net moment of 1.5 μB per formula unit, has a gap that is 0.11 eV narrower."]}, "run_times": {"this_property": ["HSE06 single point with band energies (64 atoms, 4 k-points, bands at 2 k-points, spin-polarised): 69 s on 32 vCPUs (AMD EPYC).", "PBEsol+U single point (64 atoms, 4 k-points, spin-polarised): 22 s on 4 vCPUs (AMD EPYC).", "HSE06 single point (64 atoms, 4 k-points, spin-polarised): 4.2 min on 16 vCPUs (AMD EPYC).", "r²SCAN+U single point with independent-particle optics, 2 runs (64 atoms, 49 k-points, spin-polarised): 2.6 min (1 k-point for the optics, 136 empty bands) and 35 min (201 empty bands) on 16 vCPUs (AMD EPYC).", "Together these used 12 vCPU-hours."]}}